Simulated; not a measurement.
{"formula": "Ti4Mo3Ir", "space_group": "Pmmm", "property": "plasma frequency and Fermi velocity", "method": {"name": "r²SCAN", "program": "The DFT code and BoltzTraP2 26.3.1", "known_error": "In our tests on 28 metals, its plasma frequencies missed the measured ones by 13% in the median and were mostly too high, most of all in the magnets Fe and FeSn, at 1.7 and 2.6 times the measured."}, "notes": ["BoltzTraP2 interpolated the bands from 5104 irreducible k-points. The sums over the Fermi surface are at 300 K, without spin–orbit coupling. The plasma frequency is Drude's, unscreened. All electrons are taken to have one mean free path λ, which isn't calculated. Correlations that make electrons heavier are left out."], "values": {"plasma_frequency_eV": 5.99, "rms_fermi_velocity_1e5_m_per_s": 4.32, "resistivity_times_mean_free_path_1e-16_ohm_m2": 6.66, "lowest_plasma_frequency_eV": 4.91, "highest_plasma_frequency_eV": 7.25, "resistivity_times_mean_free_path_along_best_axis_1e-16_ohm_m2": 4.5, "resistivity_times_mean_free_path_along_worst_axis_1e-16_ohm_m2": 10.1}, "structure": {"cell": {"a": 3.09, "b": 4.474, "c": 8.907}, "sites": [["Ti", "1a", 0, 0, 0], ["Ti", "1c", 0, 0, 0.5], ["Ti", "2r", 0, 0.5, 0.2536], ["Mo", "1f", 0.5, 0.5, 0], ["Mo", "2s", 0.5, 0, 0.2509], ["Ir", "1h", 0.5, 0.5, 0.5]], "relaxed_in": "r²SCAN", "starting_structure": "a calculated one from the Alexandria database"}, "ground_state": {"method": "r²SCAN", "program": "dft", "energy_above_hull_meV_per_atom": 72, "magnetic_order": "none"}, "notes_on_the_results": {"notes": ["The plasma frequency is 7.25 eV along a, 5.58 along b and 4.91 along c, with a root mean square of 5.99. On their own k-mesh, these sums have 1.13 states per eV and atom at the Fermi level.", "The resistivity times λ is 4.50 × 10⁻¹⁶ Ω m² along a, 7.75 along b and 10.1 along c, with a harmonic mean of 6.66."]}, "run_times": {"this_property": ["r²SCAN single point with band energies (8 atoms, 378 k-points, bands at 115 k-points): 25 s on 4 vCPUs (AMD EPYC).", "r²SCAN single point with band energies, 12 runs (8 atoms, 378 k-points): from 10 s (bands at 288 k-points) to 19 s (bands at 1,276 k-points) on 16 vCPUs (AMD EPYC), summing to 2.9 min.", "BoltzTraP2, band interpolation and Boltzmann transport, 4 runs (8 atoms, 9 bands): from 5 s (115 irreducible k-points) to 22 s (1,881 irreducible k-points) on 4 vCPUs (AMD EPYC), summing to 42 s.", "BoltzTraP2, band interpolation and Boltzmann transport (8 atoms, 9 bands, 5,104 irreducible k-points): 75 s on 32 vCPUs (AMD EPYC).", "Together these used 91 vCPU-minutes."]}}